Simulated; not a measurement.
{"formula": "Zn4GaAl", "space_group": "Pmmm", "property": "optical response and colour of a metal", "method": {"name": "r²SCAN", "program": "dft", "known_error": "In our tests on 21 metals, its reflectance near 633 nm missed the measured one by 4 percentage points in the median, but by 19 to 28 in copper, TiN and AuAl₂, and in an earlier test by 38 in VN."}, "notes": ["The spectrum is that of independent particles, without local fields or spin–orbit coupling. The free electrons' damping isn't calculated, but taken as 0.1 eV. The transitions between bands are smeared by 0.1 eV, and their lifetimes, which would smooth peaks and dips, are left out.", "A reflectance is a flat surface's at normal incidence, and the colour is that of its mirror reflection in daylight. They and ε are means over polarisations. The film is free-standing and has that mean ε, and the sunlight is AM1.5G. The sphere is far smaller than the wavelength, and a value for a range is a mean over photon energy. The dip is the lowest clear local minimum from 390 to 750 nm, and its place is only rough.", "The lowest plasmon is taken as the first energy at which ε₁ rises through zero with an ε₂ under 2, or under 5 if that zero is sharp. The strongest peak of energy loss can lie far higher. Over 8 eV ε₁ often grazes zero, so the plasmon can be many eV wide, and another zero could have counted. Its energy hasn't been tested against measurement."], "values": {"unscreened_plasma_energy_of_free_electrons_eV": 10.73, "least_unscreened_plasma_energy_over_polarisations_eV": 10.29, "polarisation_of_plasmon_and_onset": "none, as they are those of the mean ε", "lowest_plasmon_eV": 13.43, "interband_onset_eV": null, "reflectance_percent": {"450 nm": 84, "550 nm": 77, "633 nm": 81, "650 nm": 84}, "permittivity_at_633_nm": {"ε1": -25, "ε2": 17}, "dip_in_reflectance": {"wavelength_nm": 570, "reflectance_percent": 76}, "interband_ε2": {"0.5 eV": 184, "0.75 eV": 72, "1 eV": 30, "1.25 eV": 16, "1.5 eV": 11, "2 eV": 17, "3 eV": 10, "5 eV": 1.4}, "plasmonic_quality_−ε1/ε2_at_633_nm": 1.5, "colour_CIELAB": {"L*": 91, "a*": 3, "b*": -4, "C*": 5}, "sunlight_absorbed_by_an_opaque_piece_percent": 11, "daylight_through_a_10_nm_film_percent": 13, "width_of_hyperbolic_range_eV": 0.0, "absorption_of_a_small_sphere_in_water_um2_per_um3": {"400 to 700 nm": 5.5, "700 to 1350 nm": 0.59}, "mean_interband_ε2_from_800_to_2500_nm": 50}, "structure": {"cell": {"a": 2.874, "b": 3.912, "c": 8.104}, "sites": [["Zn", "2q", 0, 0, 0.3339], ["Zn", "2t", 0.5, 0.5, 0.1684], ["Ga", "1a", 0, 0, 0], ["Al", "1h", 0.5, 0.5, 0.5]], "relaxed_in": "r²SCAN", "starting_structure": "a calculated one from the Alexandria database"}, "ground_state": {"method": "r²SCAN", "program": "dft", "energy_above_hull_meV_per_atom": 54, "magnetic_order": "none"}, "notes_on_the_results": {"notes": ["The free electrons' plasma energy is 10.73 eV (10.9 along a, 11.0 along b and 10.3 along c). With the transitions between bands, the lowest plasmon lies at 13.43 eV, where the mean ε₁ rises through zero and ε₂, with the free electrons' part, is 0.53.", "Up to 8 eV, the mean ε₂ of the transitions between bands has a local peak of 24 at 2.4 eV. It is already over 1 at 0.3 eV, the lowest energy that is looked at, so no onset is given. A clear window, in which it stays under 1 just above the plasmon, is looked for only where the plasmon lies under 5 eV.", "At 633 nm, depending on the polarisation, it reflects 83% along a, 80% along b and 80% along c, a contrast of 3 points.", "The absorption of a small sphere of it in water has no strong, clear peak between 0.5 and 5 eV, but rises to 38 μm² per μm³ by 5 eV. The sphere's plasmon needs ε₁ near −3.5 and a small ε₂."]}, "run_times": {"this_property": ["r²SCAN single point with independent-particle optics (6 atoms, 640 k-points, 320-point k-mesh for the optics, 66 bands, k·p interpolation between the k-points): 65 s on 4 vCPUs (AMD EPYC)."]}}